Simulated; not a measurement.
{"series": "on hydroxylated anatase TiO₂(001), with 4.7 terminal OH per nm²: Ti(NEt₂)₄ loses one NEt₂ after another, the first as it arrives from the gas", "what_changes": "the number of ligands already lost", "about": "These values are gathered from the members' own records, and the series may have further members that aren't given here. A pair of members is compared in the methods that have both. The methods disagree on it if two put it in opposite orders, each by more than any stated margin, and it's otherwise too close to tell if one is within that margin. Signs are counted likewise. A percentage is null where the mean size is within the margin. Agreement between methods doesn't show that they're right.", "quantities": [{"quantity": "the largest rise on the whole way from the reactants to the products, any desorption included, in eV", "methods_and_checks": ["Plane-wave PAW DFT on slabs in the DFT code, with no zero-point terms. A learned potential proposed the structures, r²SCAN+rVV10 converged them, and any other method is a single point on those. This sort of step missed our check against measurements. Against 4 measured apparent activation energies, of silanes with silica's OH and of water with Al–CH₃, with zero-point terms added, r²SCAN+rVV10 was off by 0.27 eV on average (31% of their mean size), and too low in 2. On the same structures the error was 0.26 eV (30%) in HSE06-D3(BJ), 0.28 eV (33%) in rev-vdW-DF2, 0.48 eV (56%) in RPBE. Of 5 differences over 0.3 eV between those cases, r²SCAN+rVV10 had the right sign in 3, and was off by 0.45 eV (55%) on average. One reference was measured in supercritical CO₂, and one is our slope through two measured rates. No barrier of a metal precursor, or on a nitride, was checked. As a rough test of energies, one molecule's ligand exchanges in r²SCAN+rVV10 released this share of a whole cycle's measured heat, which includes the film's condensation: 72% for Al₂O₃. RPBE has no dispersion term, so can put a state that dispersion binds, as it does a large adsorbed molecule, far too high. The methods' agreement is therefore also counted without it."], "members": [{"member": "0", "note": "No saddle was found. Its own record lists a doubt. Its path starts with one bond already parted, for which no saddle was located.", "r²SCAN+rVV10": 0.5, "HSE06-D3(BJ)": 0.49, "rev-vdW-DF2": 0.47, "RPBE": 0.92}, {"member": "1", "note": "Its own record lists a doubt. Its step draws two distant sites together, and its energies may be far lower at a closer pair.", "r²SCAN+rVV10": 0.38, "HSE06-D3(BJ)": 0.4, "rev-vdW-DF2": 0.35, "RPBE": 0.43}], "agreement": {"margin": 0.03, "all methods but RPBE": {"on_each_member's_sign": {"agree": 2, "disagree": 0}, "on_each_pair's_order": {"agree": 1, "disagree": 0}}, "all methods": {"on_each_member's_sign": {"agree": 2, "disagree": 0}, "on_each_pair's_order": {"agree": 1, "disagree": 0}}, "HSE06-D3(BJ) against r²SCAN+rVV10": {"on_each_member's_sign": {"agree": 2, "disagree": 0}, "on_each_pair's_order": {"agree": 1, "disagree": 0}, "mean_difference": 0.005, "mean_absolute_difference_as_percent_of_the_mean_size": 3.4, "mean_absolute_difference_in_changes_between_members_as_percent_of_their_mean_size": 25.0}, "rev-vdW-DF2 against r²SCAN+rVV10": {"on_each_member's_sign": {"agree": 2, "disagree": 0}, "on_each_pair's_order": {"agree": 1, "disagree": 0}, "mean_difference": -0.03, "mean_absolute_difference_as_percent_of_the_mean_size": 6.8, "mean_absolute_difference_in_changes_between_members_as_percent_of_their_mean_size": 0.0}, "RPBE against r²SCAN+rVV10": {"on_each_member's_sign": {"agree": 2, "disagree": 0}, "on_each_pair's_order": {"agree": 1, "disagree": 0}, "mean_difference": 0.235, "mean_absolute_difference_as_percent_of_the_mean_size": 53.4, "mean_absolute_difference_in_changes_between_members_as_percent_of_their_mean_size": 308.3}}}, {"quantity": "the reaction energy, in eV", "methods_and_checks": ["Plane-wave PAW DFT on slabs in the DFT code, with no zero-point terms. A learned potential proposed the structures, r²SCAN+rVV10 converged them, and any other method is a single point on those. This sort of step missed our check against measurements. Against 4 measured apparent activation energies, of silanes with silica's OH and of water with Al–CH₃, with zero-point terms added, r²SCAN+rVV10 was off by 0.27 eV on average (31% of their mean size), and too low in 2. On the same structures the error was 0.26 eV (30%) in HSE06-D3(BJ), 0.28 eV (33%) in rev-vdW-DF2, 0.48 eV (56%) in RPBE. Of 5 differences over 0.3 eV between those cases, r²SCAN+rVV10 had the right sign in 3, and was off by 0.45 eV (55%) on average. One reference was measured in supercritical CO₂, and one is our slope through two measured rates. No barrier of a metal precursor, or on a nitride, was checked. As a rough test of energies, one molecule's ligand exchanges in r²SCAN+rVV10 released this share of a whole cycle's measured heat, which includes the film's condensation: 72% for Al₂O₃. RPBE has no dispersion term, so can put a state that dispersion binds, as it does a large adsorbed molecule, far too high. The methods' agreement is therefore also counted without it."], "members": [{"member": "0", "note": "Its own record lists a doubt.", "r²SCAN+rVV10": -1.93, "HSE06-D3(BJ)": -2.11, "rev-vdW-DF2": -1.74, "RPBE": -0.68}, {"member": "1", "note": "Its own record lists a doubt. Its step draws two distant sites together, and its energies may be far lower at a closer pair.", "r²SCAN+rVV10": -0.22, "HSE06-D3(BJ)": -0.2, "rev-vdW-DF2": -0.2, "RPBE": -1.13}], "agreement": {"margin": 0.03, "all methods but RPBE": {"on_each_member's_sign": {"agree": 2, "disagree": 0}, "on_each_pair's_order": {"agree": 1, "disagree": 0}}, "all methods": {"on_each_member's_sign": {"agree": 2, "disagree": 0}, "on_each_pair's_order": {"agree": 0, "disagree": 1}}, "HSE06-D3(BJ) against r²SCAN+rVV10": {"on_each_member's_sign": {"agree": 2, "disagree": 0}, "on_each_pair's_order": {"agree": 1, "disagree": 0}, "mean_difference": -0.08, "mean_absolute_difference_as_percent_of_the_mean_size": 9.3, "mean_absolute_difference_in_changes_between_members_as_percent_of_their_mean_size": 11.7}, "rev-vdW-DF2 against r²SCAN+rVV10": {"on_each_member's_sign": {"agree": 2, "disagree": 0}, "on_each_pair's_order": {"agree": 1, "disagree": 0}, "mean_difference": 0.105, "mean_absolute_difference_as_percent_of_the_mean_size": 9.8, "mean_absolute_difference_in_changes_between_members_as_percent_of_their_mean_size": 9.9}, "RPBE against r²SCAN+rVV10": {"on_each_member's_sign": {"agree": 2, "disagree": 0}, "on_each_pair's_order": {"agree": 0, "disagree": 1}, "mean_difference": 0.17, "mean_absolute_difference_as_percent_of_the_mean_size": 100.5, "mean_absolute_difference_in_changes_between_members_as_percent_of_their_mean_size": 126.3}}}]}